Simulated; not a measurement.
{"formula": "Pr2Mo4O15", "space_group": "P-1", "property": "orbital make-up of the electronic states", "method": {"name": "r²SCAN, with Löwdin's projections of the states", "program": "our DFT code", "known_error": "In our tests on 61 crystals, our DFT code and VASP agreed within 0.05 eV on a centre and 1 point on a share nine times in ten, but another choice of orbitals often changes a share by 10 to 60% of itself, and typically moves a centre by 0.1 eV, or by 0.3 for an early metal's d and 0.7 for a metal's p."}, "notes": ["Our DFT code projects the states on free atoms' orbitals, made orthogonal by Löwdin's method, and our own script averages over energy, so counts and shares are approximate.", "A shell's centre is the mean energy of the middle 80% of its filled states, over all its element's atoms, and its marks are the means around their 10% and 90% points. Its count includes its share of the bonds, so a formally empty shell has one too.", "What a shell has below the lowest energy that is counted, as in the 2s bands of N, O and F, is left out, so its count can be short.", "Energies are from the valence-band top, and states are counted down to −12 eV. A shell may have gaps between its marks, so its centre is a mean and needn't be a level. Weight in a distant band can pull a mark far out, and the centre too.", "The shares of the highest filled and the lowest empty state are means over any states that are degenerate with them. Those within 0.3 eV can differ, since a flatter band nearby can outweigh that state.", "The rest of the states lies in shells that aren't named, such as most elements' outer s, or in no orbital, as between the atoms. Most metals' empty p shells aren't projected on, so their neighbours' counts and shares take in part of that weight.", "The d shell of Pr is wide enough to take in part of the neighbours' states, so its weight in the filled states can be too high.", "The remaining notes are on the crystal's structure and ground state.", "Pr is calculated as trivalent, with its 4f electrons held in the core, so their moment and levels are left out. Its PAW file is pslibrary's, regenerated with an added f projector that was set by agreement with VASP.", "Pr's filled 4f level can really lie above the anions' bands, and narrow the gap greatly.", "The gap in r²SCAN is usually too narrow, unless a real 4f level lies inside it."], "values": {"filled_shells": {"Pr 5d": {"electrons_per_atom": 1.1, "centre_eV": -2.68, "lower_mark_eV": -4.2, "upper_mark_eV": -0.9}, "Mo 4d": {"electrons_per_atom": 3.4, "centre_eV": -3.56, "lower_mark_eV": -4.6, "upper_mark_eV": -2.4}, "O 2p": {"electrons_per_atom": 4.7, "centre_eV": -1.86, "lower_mark_eV": -4.0, "upper_mark_eV": -0.3}}, "shares_within_0.3_eV_of_the_valence_band_top_percent": {"O 2p": 98, "Mo 4d": 1, "the rest": 2}, "shares_within_0.3_eV_of_the_conduction_band_bottom_percent": {"Mo 4d": 66, "O 2p": 26, "Pr 5d": 3, "the rest": 5}, "shares_of_the_highest_filled_state_percent": {"O 2p": 98, "the rest": 1}, "shares_of_the_lowest_empty_state_percent": {"Mo 4d": 69, "O 2p": 22, "Pr 5d": 3, "the rest": 5}}, "structure": {"cell": {"a": 7.326, "b": 7.558, "c": 11.973, "alpha": 88.6, "beta": 82.35, "gamma": 85.54}, "sites": [["Pr", "2i", 0.1794, 0.0964, 0.2232], ["Pr", "2i", 0.2716, 0.6011, 0.7787], ["Mo", "2i", 0.0687, 0.7556, 0.4772], ["Mo", "2i", 0.218, 0.5803, 0.1268], ["Mo", "2i", 0.2704, 0.0832, 0.8726], ["Mo", "2i", 0.4092, 0.3302, 0.4644], ["O", "2i", 0.0679, 0.4101, 0.1811], ["O", "2i", 0.0885, 0.7446, 0.6227], ["O", "2i", 0.1299, 0.9544, 0.4077], ["O", "2i", 0.1477, 0.9153, 0.8157], ["O", "2i", 0.154, 0.7863, 0.191], ["O", "2i", 0.1696, 0.2767, 0.5438], ["O", "2i", 0.2018, 0.5762, 0.4142], ["O", "2i", 0.2007, 0.1062, 0.0173], ["O", "2i", 0.2099, 0.6102, 0.9823], ["O", "2i", 0.2362, 0.2912, 0.8063], ["O", "2i", 0.391, 0.2486, 0.3288], ["O", "2i", 0.4138, 0.5097, 0.5945], ["O", "2i", 0.4429, 0.5038, 0.1478], ["O", "2i", 0.4552, 0.8285, 0.4793], ["O", "2i", 0.4959, -0.0065, 0.1502]], "relaxed_in": "r²SCAN", "starting_structure": "a calculated one from the Materials Project"}, "ground_state": {"method": "r²SCAN", "program": "our DFT code", "energy_above_hull_meV_per_atom": 10, "magnetic_order_without_4f_moments": "none"}, "run_times": {"this_property": ["Our DFT code, r²SCAN single point with density of states (42 atoms, 48 k-points, 320-point k-mesh for the density of states): 3.7 min on 16 vCPUs (AMD EPYC)."]}}